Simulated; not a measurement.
{"formula": "TbRh3B", "space_group": "Pm-3m", "property": "relaxed structure and formation energy", "method": {"name": "r²SCAN", "program": "our DFT code", "known_error": "On compounds of trivalent lanthanides with 4f in the core in our tests, it missed measured volumes by 1.5% and five formation enthalpies by 0.1 eV per atom on average. Its competing phases and elements may have used one too. Put on one zero, their energies agreed within 0.13 meV per atom in nine of ten, but about one magnetic run in fifty ended in another state."}, "notes": ["A learned potential took the relaxation's first steps, and DFT finished it. No distortion of lower symmetry was looked for, except any that an order of spins or orbitals brings, so the crystal may be unstable against one.", "The hull is built from a list of measured and predicted phases of these elements, in the same method. Most of those were relaxed by a learned potential and then loosely by DFT, which in a few left the potential's cell as it was.", "The states at the Fermi level are averaged over about 0.1 eV.", "The formation energy is relative to hcp Tb (taken without spin, though weak 5d moments would lower it by about 20 meV per atom), fcc Rh and α-rhombohedral B.", "Our list of phases has no other structure of this formula, so none was compared.", "Tb is calculated as trivalent, with its 4f electrons held in the core, so their moment and levels are left out. Its PAW file is pslibrary's, regenerated with an added f projector that was set by agreement with VASP.", "Holding 4f in the core leaves false steps in formation energy from one lanthanide to the next. The energy above the hull mostly cancels these steps. A frozen 4f shell overstates the lanthanides' contraction. In our r²SCAN tests against measured cells, insulators' volumes were typically 2% too large with Pr or Nd and 1 to 2% too small with Dy to Tm, against 0.5% too large with Y, La or Lu."], "caution": "Some of these results are doubtful; see the notes after them.", "structure": {"cell": {"a": 4.175}, "sites": [["Tb", "1a", 0, 0, 0], ["Rh", "3c", 0, 0.5, 0.5], ["B", "1b", 0.5, 0.5, 0.5]], "relaxed_in": "r²SCAN", "before_relaxation": {"source": "a measured one from the Crystallography Open Database", "space_group": "Pm-3m", "cell": {"a": 4.175}, "sites": [["Tb", "1a", 0, 0, 0], ["Rh", "3c", 0, 0.5, 0.5], ["B", "1b", 0.5, 0.5, 0.5]]}}, "values": {"formation_energy_eV_per_atom": -0.853, "energy_above_hull_meV_per_atom": 0, "band_gap_eV": 0.0, "states_at_fermi_level_per_eV_per_atom": 0.61, "unenhanced_sommerfeld_coefficient_mJ_per_K2_per_mol_of_atoms": 1.43, "density_g_per_cm3": 10.91, "volume_Å3_per_atom": 14.56, "magnetic_order_without_4f_moments": "ferromagnetic", "kind_of_order_is_decided_in_this_method": false, "net_moment_without_4f_moments_μB_per_formula_unit": 0.53, "dimensions_of_bonding": 3, "is_polar": false, "nearest_neighbours_Å": {"Rh–B": 2.09, "Tb–Rh": 2.95}, "neighbours": {"Tb": "12 Rh at 2.95 Å [cuboctahedron]", "Rh": "2 B at 2.09 Å (180° apart), 4 Tb at 2.95 Å and 8 Rh at 2.95 Å", "B": "6 Rh at 2.09 Å [BRh₆ octahedron]"}, "lowest_mixture_of_other_formulas": [{"formula": "Tb5Rh15B4", "space_group": "P4/mmm", "share_of_atoms": 0.8, "formation_energy_eV_per_atom": -0.804, "structure_is_by_analogy": true}, {"formula": "TbRh3B2", "space_group": "P6/mmm", "share_of_atoms": 0.2, "formation_energy_eV_per_atom": -0.785, "structure_is_from": "the Materials Project"}], "energy_above_that_mixture_meV_per_atom": -52}, "measured": ["Measured at an unlisted temperature: a = 4.175 Å (Takei and Shishido, Journal of the Less Common Metals, 1984; COD 1511315). The relaxed volume is the same.", "The measured magnetic order is ferromagnetic, at 2 K, by magnetisation measurements, on a polycrystal (Joshi et al., arXiv:0909.0460, 2009). The calculation holds the 4f electrons of Tb in the core, and so leaves out their moments.", "The measured Weiss temperature is 5 K, from the magnetic susceptibility, on a polycrystal (Joshi et al., arXiv:0909.0460, 2009). The calculation holds the 4f electrons of Tb in the core, and so leaves out their moments.", "The measured effective moment of the f ion is 9.5 μB, from a Curie–Weiss fit, on a polycrystal (Joshi et al., arXiv:0909.0460, 2009).", "A real order can be non-collinear, or repeat over a longer distance than any of the few arrangements that are calculated.", "Measured: volume 14.55 Å³/atom (diffraction)."], "notes_on_the_results": {"notes": ["The relaxed crystal is itself among the listed phases, one from the Materials Project, and the Materials Project or the COD lists a sample in its space group.", "The magnetic order is undecided, since the lowest states are too close to rank with confidence. DFT often gives a metal weak moments, outside its 4f shells, that the real one lacks, so this one's may not be real."]}, "run_times": {"relaxation_and_ground_state": ["Our DFT code, r²SCAN single point, 12 runs: from 6 s (5 atoms, 128 k-points, spin-polarised) to 49 s (10 atoms, 216 k-points, spin-polarised, light settings) on 4 vCPUs (AMD EPYC), summing to 2.7 min.", "Our DFT code, r²SCAN relaxation (5 atoms, 500 k-points, 5 steps): 11 s on 4 vCPUs (AMD EPYC).", "Our DFT code, r²SCAN single point with band energies (5 atoms, 1,372 k-points, bands at 118 k-points, spin-polarised): 16 s on 4 vCPUs (AMD EPYC).", "Together these used 13 vCPU-minutes."]}}